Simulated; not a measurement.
{"formula": "Ba3Y4Te8", "space_group": "C2/m", "property": "band gap", "method": {"name": "HSE06, without phonons or spin–orbit coupling, but for the values that name the coupling", "program": "dft", "known_error": "In our tests HSE06 closed several narrow gaps, of up to 0.3 eV, and an optical one of 0.75 eV. A zero can also be false where the real crystal has a lower symmetry."}, "notes": ["The calculation keeps the crystal's symmetry, so it could miss a gap that needs orbitals or charges to order, or atoms to pair."], "values": {"band_gap_eV": 0.0, "band_gap_with_spin_orbit_eV": 0.0}, "structure": {"cell": {"a": 12.983, "b": 13.027, "c": 9.028, "beta": 133.7}, "sites": [["Ba", "2a", 0, 0, 0], ["Ba", "4e", 0.25, 0.25, 0], ["Y", "2b", 0, 0.5, 0], ["Y", "2d", 0, 0.5, 0.5], ["Y", "4f", 0.25, 0.25, 0.5], ["Te", "4g", 0, 0.2618, 0], ["Te", "4h", 0, 0.2589, 0.5], ["Te", "4i", 0.2662, 0, 0.5222], ["Te", "4i", 0.2771, 0, 0.0265]], "relaxed_in": "r²SCAN+rVV10", "starting_structure": "a guess, made by putting other elements into a known structure and scaling its cell"}, "ground_state": {"method": "r²SCAN+rVV10", "program": "dft", "energy_above_hull_meV_per_atom": 133, "band_gap_eV": 0.0, "band_gap_with_spin_orbit_eV": 0.0, "magnetic_order": "none"}, "notes_on_the_results": {"notes": ["When HSE06 is made self-consistent with spin–orbit coupling, there is still no gap."]}, "run_times": {"this_property": ["HSE06 single point with band energies (15 atoms, 3×3×3 k-mesh, bands at 10 k-points): 37 s on 32 vCPUs (Intel Xeon).", "r²SCAN+SOC single point with band energies (15 atoms, 48 k-points, with a search for the band edges over many further k-points): 1.9 min on 16 vCPUs (Intel Xeon).", "HSE06+SOC single point with band energies (15 atoms, 3×3×3 k-mesh, bands at 2 k-points): 6.5 min on 16 vCPUs (Intel Xeon).", "r²SCAN single point (15 atoms, 16 k-points): 19 s on 4 vCPUs (Intel Xeon).", "r²SCAN single point (15 atoms, 180 k-points): 19 s on 16 vCPUs (AMD EPYC).", "r²SCAN single point with band energies (15 atoms, 90 k-points, bands at 144 k-points): 40 s on 16 vCPUs (AMD EPYC).", "Together these used 2.9 vCPU-hours."]}}